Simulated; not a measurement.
{"formula": "Ca2AgGa2", "space_group": "P4/mbm", "property": "orbital make-up of the electronic states", "method": {"name": "r²SCAN, with Löwdin's projections of the states", "program": "our DFT code", "known_error": "In our tests on 61 crystals, our DFT code and VASP agreed within 0.05 eV on a centre and 1 point on a share nine times in ten, but another choice of orbitals often changes a share by 10 to 60% of itself, and typically moves a centre by 0.1 eV, or by 0.3 for an early metal's d and 0.7 for a metal's p."}, "notes": ["Our DFT code projects the states on free atoms' orbitals, made orthogonal by Löwdin's method, and our own script averages over energy, so counts and shares are approximate.", "A shell's centre is the mean energy of the middle 80% of its filled states, over all its element's atoms, and its marks are the means around their 10% and 90% points. Its count includes its share of the bonds, so a formally empty shell has one too.", "Energies are from the Fermi level, and states are counted down to −12 eV, or −17 for Ga 4s and Ga 4p. A shell may have gaps between its marks, so its centre is a mean and needn't be a level. Weight in a distant band can pull a mark far out, and the centre too.", "Densities of states are of both spins, and are converged to about 5%, except beside narrow peaks and in dips. Those at the Fermi level are averaged over about 0.1 eV, so beside a steep edge they take in its tail.", "The rest of the states lies in shells that aren't named, such as most elements' outer s, or in no orbital, as between the atoms. Most metals' empty p shells aren't projected on, so their neighbours' counts and shares take in part of that weight.", "The empty d shell of Ca is projected on for the shares, and not for the counts.", "The d shell of Ca is wide enough to take in part of the neighbours' states, so its weight at the Fermi level can be too high."], "values": {"filled_shells": {"Ag 4d": {"electrons_per_atom": 9.8, "centre_eV": -4.79, "lower_mark_eV": -5.3, "upper_mark_eV": -4.4}, "Ga 4s": {"electrons_per_atom": 1.5, "centre_eV": -5.96, "lower_mark_eV": -7.8, "upper_mark_eV": -2.2}, "Ga 4p": {"electrons_per_atom": 2.9, "centre_eV": -1.69, "lower_mark_eV": -5.2, "upper_mark_eV": -0.2}}, "states_at_the_fermi_level_per_eV_per_atom": 0.43, "mean_states_per_eV_per_atom_in_ranges_from_the_fermi_level": {"−1.5 to 0 eV": 0.56, "−0.3 to 0 eV": 0.69, "0 to 0.3 eV": 0.32, "0 to 1.5 eV": 0.5}, "shares_at_the_fermi_level_percent": {"Ga 4p": 57, "Ca 3d": 30, "Ga 4s": 3, "Ag 4d": 2, "the rest": 9}, "states_at_the_fermi_level_per_eV_per_atom_of_its_element": {"Ca 3d": 0.32, "Ag 4d": 0.038, "Ga 4s": 0.029, "Ga 4p": 0.61}}, "structure": {"cell": {"a": 7.138, "c": 4.601}, "sites": [["Ca", "4g", 0.1734, 0.6734, 0], ["Ag", "2b", 0, 0, 0.5], ["Ga", "4h", 0.3734, 0.8734, 0.5]], "relaxed_in": "r²SCAN", "starting_structure": "a calculated one from the Alexandria database"}, "ground_state": {"method": "r²SCAN", "program": "our DFT code", "energy_above_hull_meV_per_atom": 94, "magnetic_order": "none"}, "notes_on_the_results": {"notes": ["Within 1.5 eV of the Fermi level the density of states, per eV and atom and averaged over about 0.1 eV, is highest (0.77) at +0.60 eV. Within 1.5 eV of the Fermi level it is lowest (0.31) at +0.20 eV."]}, "run_times": {"this_property": ["Our DFT code, r²SCAN single point with density of states, 2 runs (10 atoms, 200 k-points, 1,134-point k-mesh for the density of states): 23 to 25 s each on 16 vCPUs (Intel Xeon).", "Of these, the runs added for the analysis of the shells (methods run: r²SCAN) used 6.1 vCPU-minutes.", "Of these, the runs added for the analysis of the Fermi level (methods run: r²SCAN) used 6.7 vCPU-minutes.", "A calculation may also rest on runs that weren't added for it."]}}